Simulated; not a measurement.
{"formula": "Ac2HgO2S2", "space_group": "P-3m1", "property": "Bader charges", "method": {"name": "r²SCAN+rVV10, with Bader's analysis of the density", "program": "our DFT code", "known_error": "In our tests on over 100 crystals, our DFT code's and VASP's mean charges of an element differed by 0.01 e in the median, and by about 0.3 e at most, in perchlorates, where our DFT code's match a calculation with all the electrons."}, "notes": ["A Bader charge is not an oxidation state: in a salt it's usually smaller, and in an alloy it also counts how the atoms share the space.", "Our own script averages the atoms' charges, and gives any maximum of the density on a bond between two like atoms of a non-metal or metalloid to those atoms.", "The values leave out spin–orbit coupling.", "The remaining notes are on the crystal's structure and ground state.", "The gap in r²SCAN+rVV10 is typically 20 to 30% too narrow, by our tests."], "structure": {"cell": {"a": 4.242, "c": 11.482}, "sites": [["Hg", "1a", 0, 0, 0], ["Ac", "2d", "1/3", "2/3", 0.3624], ["O", "2d", "1/3", "2/3", 0.5792], ["S", "2c", 0, 0, 0.1994]], "relaxed_in": "r²SCAN+rVV10", "starting_structure": "a calculated one from the Alexandria database"}, "values": {"mean_charges_e": {"Hg": 0.51, "Ac": 2.19, "O": -1.45, "S": -0.99}, "mean_basin_volumes_Å3": {"Hg": 34.7, "Ac": 23.2, "O": 16.6, "S": 32.3}}, "ground_state": {"method": "r²SCAN+rVV10", "program": "our DFT code", "energy_above_hull_meV_per_atom": 103, "magnetic_order": "none"}, "run_times": {"this_property": ["Our DFT code, r²SCAN+rVV10 single point with Bader charges (7 atoms, 243 k-points): 9 s on 4 vCPUs (AMD EPYC)."]}}